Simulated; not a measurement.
{"formula": "(N2H6)(HPO3F)2", "space_group": "C2/c", "property": "effective masses", "method": {"name": "r²SCAN+rVV10 without spin–orbit coupling or phonons, as the bare bands' conductivity masses, averaged over each edge's carriers at 300 K", "program": "The DFT code and BoltzTraP2 26.3.1"}, "notes": ["A carrier's mass is the harmonic mean over directions.", "The distance to the next band is the least at one k-point, among the states within 0.1 eV of the edge.", "Values are capped at 50 mₑ. A heavier mass is only rough, and the interpolation's noise can make it far too light.", "Coordinates of k are in the reciprocal axes of the conventional cell.", "The remaining notes are on the crystal's structure and ground state.", "In a crystal of molecules, the gap in r²SCAN+rVV10 was typically 35 to 45% narrower than by G₀W₀ in our tests."], "caution": "Some of these results are doubtful; see the notes after them.", "values": {"electron_mass_mₑ": 0.7, "electron_masses_by_direction_mₑ": {"at 2° from c": 0.58, "along b": 0.59, "at 2° from the normal to the bc plane": 1.2}, "electron_density_of_states_mass_mₑ": 0.73, "effective_density_of_conduction_states_at_300_K_per_cm3": 1.6e+19, "conduction_bottom_at": "Γ", "distance_to_the_next_conduction_band_eV": 1.65, "hole_mass_mₑ": 3.9, "hole_masses_by_direction_mₑ": {"along b": 2.3, "along c": 3.2, "normal to the bc plane": "over 50"}, "hole_density_of_states_mass_mₑ": 7.0, "effective_density_of_valence_states_at_300_K_per_cm3": 4.6e+20, "valence_top_at": "zone-boundary point k = (0.5, 0.5, 0)", "distance_to_the_next_valence_band_eV": 0.0}, "structure": {"cell": {"a": 13.726, "b": 6.985, "c": 7.958, "beta": 95.73}, "sites": [["N", "8f", 0.0526, 0.1638, 0.2567], ["H", "8f", 0.0765, 0.294, 0.2098], ["H", "8f", 0.0774, 0.0484, 0.1864], ["H", "8f", 0.0797, 0.1499, 0.3856], ["H", "8f", 0.1134, 0.378, 0.9551], ["P", "8f", 0.1385, 0.3107, 0.6889], ["O", "8f", 0.1118, 0.1371, 0.5838], ["O", "8f", 0.1046, 0.4987, 0.1196], ["O", "8f", 0.1107, 0.2711, 0.8702], ["F", "8f", 0.2535, 0.3199, 0.712]], "relaxed_in": "r²SCAN+rVV10", "starting_structure": "a measured one from the Crystallography Open Database"}, "ground_state": {"method": "r²SCAN+rVV10", "program": "dft", "energy_above_hull_meV_per_atom": 63, "magnetic_order": "none"}, "notes_on_the_results": {"notes": ["Holes, whose edge lies at the zone-boundary point k = (0.5, 0.5, 0): 2.30 mₑ along b, 3.22 along c and 55 normal to the bc plane, with a harmonic mean of 3.93. Their density-of-states mass, with all bands and valleys, is 6.97 mₑ. At the edge's own wavevector, the next band lies 0.23 eV lower. Among the states within 0.1 eV of the edge, that vertical distance falls to zero."], "on_the_method": {"known_error": "We have no test on crystals of molecules or on bands as narrow as its holes', whose masses depend strongly on the functional, and whose real carriers often hop as small polarons."}}, "run_times": {"this_property": ["r²SCAN+rVV10 single point with band energies, 6 runs (40 atoms, 30 k-points): from 6 s (bands at 1 k-point) to 38 s (bands at 294 k-points) on 16 vCPUs, summing to 2.3 min.", "BoltzTraP2, band interpolation and Boltzmann transport (40 atoms, 8 bands, 554 irreducible k-points): 8 s on 4 vCPUs (AMD EPYC).", "Together these used 37 vCPU-minutes."]}}